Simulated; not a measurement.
{"formula": "Ta6MoPt", "space_group": "I4/mmm", "property": "relaxed structure and formation energy", "method": {"name": "r²SCAN", "program": "dft", "known_error": "On alloys and other crystals with few anions or none in our tests, it missed measured formation enthalpies by 0.05 eV per atom and volumes by 1.5% on average. Its competing phases and elements may have used any of our builds. Put on one zero, their energies agreed within 0.13 meV per atom in nine of ten, but about one magnetic run in fifty ended in another state."}, "notes": ["A learned potential took the relaxation's first steps, and DFT finished it. No distortion of lower symmetry was looked for, except any that an order of spins or orbitals brings, so the crystal may be unstable against one.", "The values with spin–orbit coupling rest on a further run, with no atom moved. All the others leave it out.", "The hull is built from a list of measured and predicted phases of these elements, in the same method. Most of those were relaxed by a learned potential and then loosely by DFT, which in a few left the potential's cell as it was.", "In our tests the cohesive energies of 22 transition metals missed by 0.4 eV per atom on average, and a compound carries its elements' errors in proportion.", "The states at the Fermi level are averaged over about 0.1 eV.", "A label such as Ta1 counts that element's sites, in the structure's order.", "The formation energy is relative to bcc Ta, bcc Mo and fcc Pt.", "Our list of phases has no other structure of this formula, so none was compared."], "values": {"formation_energy_eV_per_atom": -0.265, "energy_above_hull_meV_per_atom": 46, "cohesive_energy_eV_per_atom": 7.65, "band_gap_eV": 0.0, "states_at_fermi_level_per_eV_per_atom": 0.56, "unenhanced_sommerfeld_coefficient_mJ_per_K2_per_mol_of_atoms": 1.32, "density_g_per_cm3": 16.56, "volume_Å3_per_atom": 17.25, "magnetic_order": "none", "formation_energy_with_spin_orbit_eV_per_atom": -0.274, "band_gap_with_spin_orbit_eV": 0.0, "states_at_fermi_level_with_spin_orbit_per_eV_per_atom": 0.56, "dimensions_of_bonding": 3, "is_polar": false, "nearest_neighbours_Å": {"Ta–Mo": 2.8, "Ta–Pt": 2.8, "Ta–Ta": 2.82}, "neighbours": {"Ta1": "12 Ta (4 at 2.82, 4 at 2.85 and 4 at 3.23 Å), 1 Mo at 3.29 Å and 1 Pt at 3.34 Å", "Ta2": "2 Mo at 2.80 Å, 2 Pt at 2.80 Å and 10 Ta (4 at 2.82 to 2.85 and 6 at 3.23 to 3.36 Å)", "Mo": "10 Ta (8 at 2.80 and 2 at 3.29 Å) and 4 Pt at 3.23 Å", "Pt": "10 Ta (8 at 2.80 and 2 at 3.34 Å) and 4 Mo at 3.23 Å"}, "lowest_mixture_of_other_formulas": [{"formula": "Ta13Pt3", "space_group": "Pmmm", "share_of_atoms": 0.667, "formation_energy_eV_per_atom": -0.381, "structure_is_from": "our own calculations"}, {"formula": "Ta5Mo3", "space_group": "P4/mmm", "share_of_atoms": 0.333, "formation_energy_eV_per_atom": -0.17, "structure_is_from": "OQMD"}], "energy_above_that_mixture_meV_per_atom": 46}, "structure": {"cell": {"a": 4.565, "c": 13.246}, "sites": [["Ta", "4e", 0, 0, 0.2481], ["Ta", "8g", 0, 0.5, 0.1231], ["Mo", "2a", 0, 0, 0], ["Pt", "2b", 0, 0, 0.5]], "relaxed_in": "r²SCAN", "before_relaxation": {"source": "a calculated one from the Alexandria database", "space_group": "I4/mmm", "cell": {"a": 4.59, "c": 13.295}, "sites": [["Ta", "4e", 0, 0, 0.248], ["Ta", "8g", 0, 0.5, 0.1231], ["Mo", "2a", 0, 0, 0], ["Pt", "2b", 0, 0, 0.5]]}}, "notes_on_the_results": {"notes": ["No lower state came from starting with parallel spins."]}, "run_times": {"relaxation_and_ground_state": ["The learned potential PET-MAD, first guess at the structure, which DFT may not use (8 atoms): 13 s on 4 vCPUs (Intel Xeon).", "r²SCAN single point, 5 runs (8 atoms): from 7 s (243 k-points, light settings) to 15 s (800 k-points) on 4 vCPUs (AMD EPYC), summing to 54 s.", "r²SCAN relaxation (8 atoms, 256 k-points, 6 steps): 18 s on 4 vCPUs (AMD EPYC).", "r²SCAN relaxation (8 atoms, 800 k-points, 5 steps): 8 s on 16 vCPUs (AMD EPYC).", "r²SCAN single point with band energies (8 atoms, 288 k-points, bands at 153 k-points): 14 s on 4 vCPUs (AMD EPYC).", "r²SCAN single point with density of states (8 atoms, 147 k-points, 1,176-point k-mesh for the density of states): 13 s on 4 vCPUs (AMD EPYC).", "r²SCAN+SOC single point with density of states (8 atoms, 147 k-points, 1,176-point k-mesh for the density of states): 14 s on 16 vCPUs (AMD EPYC).", "Together these used 13 vCPU-minutes."]}}